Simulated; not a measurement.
{"formula": "Dy5Ho3N8", "space_group": "R-3m", "property": "band gap", "method": {"name": "HSE06, without phonons or spin–orbit coupling", "program": "our DFT code", "known_error": "In our tests on six semiconductors with 4f electrons in the core, HSE06's gap was narrower than the measured one, mostly an edge of absorption, by 0.35 eV on average and by up to 0.6."}, "notes": ["Real 4f levels can lie within the gap, and absorb light below it.", "The remaining notes are on the crystal's structure and ground state.", "Dy and Ho are calculated as trivalent, with their 4f electrons held in the core, so those moments and levels are left out. Their PAW files are pslibrary's, regenerated with an added f projector that was set by agreement with VASP."], "values": {"band_gap_eV": 0.86, "gap_type": "direct", "valence_top_at": "Γ", "conduction_bottom_at": "Γ", "least_direct_gap_eV": 0.86}, "structure": {"cell": {"a": 6.893, "c": 16.885}, "sites": [["Dy", "3a", 0, 0, 0], ["Dy", "3b", 0, 0, 0.5], ["Dy", "9d", 0.5, 0, 0.5], ["Ho", "9e", 0.5, 0, 0], ["N", "6c", 0, 0, 0.2505], ["N", "18h", 0.1663, 0.8337, 0.5837]], "relaxed_in": "r²SCAN", "starting_structure": "a calculated one from the Alexandria database"}, "ground_state": {"method": "r²SCAN", "program": "our DFT code", "energy_above_hull_meV_per_atom": 2, "band_gap_eV": 0.38, "magnetic_order_without_4f_moments": "none"}, "run_times": {"this_property": ["Our DFT code, HSE06 single point (16 atoms, 4×4×4 k-mesh): 72 s on 16 vCPUs (Intel Xeon)."]}}